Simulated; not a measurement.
{"step": "MoCl5* → MoCl4* + Cl*", "covered_by": "B*, 18 in the cell, or 16.2 a nm²", "face": "Mo(321)", "about": "Part of a network of reactions for the thermal atomic layer deposition of Mo on itself. The slab was cut from the crystal at rev-vdW-DF2's lattice (a = 3.149 Å), and is 8.2 Å thick, with its lowest 45% of atoms held. It has narrow (110) terraces, between close-packed steps. In rev-vdW-DF2's tests of this slab with Cl, CO and an adatom, a finer k-mesh than the energies' moved an energy of adsorption by up to 0.02 eV (0.9%), a wider cell (where the site was the same) by 0.010 eV (0.5%), and more held layers by 0.007 eV (0.4%), where the percentages are of those energies' mean size.", "method": "Plane-wave PAW DFT in our DFT code. rev-vdW-DF2 made the structures and vibrations, from starts that learned potentials proposed, and r²SCAN+rVV10, optB88-vdW and RPBE are single points on those structures. optB88-vdW is close kin to rev-vdW-DF2, so their agreement shows little. RPBE has no dispersion, so it binds large fragments too weakly, to the slab and to each other. A star marks what is adsorbed. Energies are electronic, with no zero-point energy unless they say so. PET-MAD ran with D3 dispersion. The slab is Mo66, with its lowest 30 atoms held, in a cell of 1.11 nm² by 25 Å, with a dipole correction. Its k-mesh is 2×2 shifted for structures and 3×3 for energies, which are extrapolated from a Gaussian smearing of 0.2 eV. Each energy had a search for lower electronic states. rev-vdW-DF2's also tested for a magnet, and the other methods have spin only where it found one. In a bond or a structure the slab's atoms are marked (s) and the layer's (l), and z is from the slab's highest atom under the layer alone. Atoms count as bonded within 1.22 times the sum of their covalent radii plus 0.1 Å, and hollows of different stacking aren't told apart. Wavenumbers are with the slab held still, so by the reduced mass the stretch of a bond to one of its atoms is too low, by up to about half where that atom is much the lighter. The layer is held still too, so the stretch of a heavy atom's bond to one of its light atoms can be several times too low. The layer serves as the surface. Its atoms stay near their places in the lowest arrangement found in which all touch the slab, and none of the slab's moves by over about 1.8 Å. Each energy is taken against that layer alone. Whatever the equation names is added to the whole layer. Whether such a layer would form, or last at a process's temperature, isn't tested here. Each reactant and product is at its lowest found, in a cell of its own with the whole layer.", "the_layer_alone_in_rev-vdW-DF2": {"copies_by_their_bonds": {"B to 3 Mo": 10, "B to 4 Mo": 6, "B to 5 Mo": 2}, "contacts_of_bonding_length_between_copies": {"B–B": 26}, "it_rebuilds_the_face": "It moves atoms of the slab by up to about 1.2 Å."}, "search": "The learned potential PET-MAD began 18 scans and 40 guesses with the bonds half made, and refined the lowest. DFT tried 3 of its lowest paths, and a lower one may exist. Moves between sites are taken to be faster than the step.", "known_errors": ["Against 15 barriers of small molecules on Ru, Rh, Ir and NiAl, derived from measurements (three are those of functionals that match molecular beams, one of them RPBE), the mean absolute error was 0.41 eV (46% of the mean size) in rev-vdW-DF2, 0.50 (55%) in r²SCAN+rVV10, 0.35 (39%) in optB88-vdW and 0.16 (18%) in RPBE. On average rev-vdW-DF2 put the 7 from the gas 0.56 eV (77%) too low, the 5 splittings on the surface 0.29 eV (31%) too low and the 3 recombinations 0.28 eV (22%) too high. In rev-vdW-DF2, 29 differences between them of over 0.2 eV (0.87 on average) were 58% off, and 86% had the right sign. So rev-vdW-DF2 missed our pass mark (0.2 eV and 25%, with differences under 50% off and 85% right in sign). RPBE met it. Trends between faces are barely tested. No measured case had a halogen, a precursor or a large ligand, or was on Mo or a silicide.", "In all 26 whole reactions that were checked against tabulated enthalpies (of metal halides, carbonyls and RuO₄), all four methods put the way from the gaseous precursor to the film too far uphill, by a mean 1.6 to 1.9 eV a molecule (47% to 57% of the mean size). Their spread doesn't show this error, and how it's shared among the steps is unknown.", "That check is of clean faces. Among spectators only two values were checked, water's binding among O on Ru and CO's barrier to burning among O on Rh (with 0.44 of a layer, against the measured 0.5), and the mean absolute error was 0.18 eV (20% of the mean size) in rev-vdW-DF2, 0.33 (37%) in r²SCAN+rVV10, 0.18 (21%) in optB88-vdW and 0.27 (30%) in RPBE. These are too few for a pass.", "A lower arrangement may exist. A fragment that is no step's reactant has seldom had such a start.", "Of 161 random states and tops on covered faces, a search twice as long from another seed found one lower by over 0.1 eV for 29 (18%), by 1.12 eV at most, and only a higher one for 25. It found one for 1 of the 2 that had none.", "In 14 random cases with no spin in the narrower cells, VASP's r²SCAN+rVV10 gave the saddles' heights over their two ends within 0.008 eV of this program's on average (1.0% of their mean size), and 0.04 eV at worst."], "outcome": "The top is a saddle that was converged on DFT's forces, with a negative curvature along its mode. DFT relaxations from its two sides gave the structures before and after it. Those could stop at 0.05 eV/Å, so either may be a shelf and no true minimum.", "top_above_the_reactants_eV": {"covered": {"rev-vdW-DF2": 0.2, "r²SCAN+rVV10": 0.19, "optB88-vdW": 0.18, "RPBE": 0.14, "range": "0.06 eV, 34% of their mean size (0.02 eV without RPBE)"}, "clean": {"rev-vdW-DF2": 0.0, "r²SCAN+rVV10": -0.01, "optB88-vdW": 0.0, "RPBE": 0.0}}, "top_above_the_free_molecule_eV": {"covered": {"rev-vdW-DF2": -4.04, "r²SCAN+rVV10": -4.09, "optB88-vdW": -3.96, "RPBE": -1.96, "range": "2.13 eV, 61% of their mean size (0.13 eV without RPBE)", "signs": "agree"}, "clean": {"rev-vdW-DF2": -7.03, "r²SCAN+rVV10": -7.65, "optB88-vdW": -6.9, "RPBE": -4.84}}, "rise_of_the_top_from_the_clean_face_eV": {"rev-vdW-DF2": 2.99, "r²SCAN+rVV10": 3.56, "optB88-vdW": 2.94, "RPBE": 2.88, "range": "0.68 eV, 22% of their mean size (0.62 eV without RPBE)", "signs": "agree"}, "rates": {"about": "By transition-state theory, at kT/h over the highest in free energy of the top and the two sides, with no tunnelling, diffusion or count of equivalent paths. Where two fragments meet, a constant is per site, and is to be multiplied by both coverages. The adsorbate's atoms vibrate harmonically on a rigid slab, with imaginary modes and those under 50 cm⁻¹ raised to that, which understates the entropy of what is loosely bound. They leave out the layer's own vibrations and the entropy of its arrangements. The products apart have no energy here, so no rise to them is counted.", "°C": [200, 300, 400], "forward": {"rev-vdW-DF2_zero_point_change_to_the_top_eV": -0.01, "rev-vdW-DF2_prefactor_over_the_top_at_300_°C_per_s": "4.5e+12", "log10_rate_constant_per_s": {"rev-vdW-DF2": [10.6, 11.0, 11.3], "r²SCAN+rVV10": [10.7, 11.1, 11.3], "optB88-vdW": [10.8, 11.1, 11.4], "RPBE": [11.3, 11.6, 11.7], "range": [0.7, 0.6, 0.4], "range_without_RPBE": [0.2, 0.1, 0.1]}}, "from_the_gas": {"about": "Of an ideal gas that is trapped at every collision, and then either leaves or takes this step, on 15 sites a nm².", "collisions_per_site_and_s_at_10_Pa": [4900.0, 4400.0, 4100.0], "log10_chance_per_collision": {"rev-vdW-DF2": [0.0, 0.0, 0.0], "r²SCAN+rVV10": [0.0, 0.0, 0.0], "optB88-vdW": [0.0, 0.0, 0.0], "RPBE": [0.0, 0.0, 0.0], "range": [0.0, 0.0, 0.0], "range_without_RPBE": [0.0, 0.0, 0.0]}}}, "in_rev-vdW-DF2": {"apart": {"MoCl5*": "Mo to 4 B and 2 Mo; Cl to 2 Mo (×2); Cl to 1 Mo; Cl to 1 B", "MoCl4*": "Mo to 2 B and 2 Mo; Cl to 1 Mo (×2); Cl to 1 B"}, "along_the_path": {"before": {"eV_against_the_top_on_the_structures_mesh": -0.19, "parting_Mo1–Cl4_Å": 2.6, "bonded": "Mo to 3 B and 2 Mo; Cl to 2 Mo (×2); Cl to 1 Mo; Cl to 1 B"}, "top": {"eV_against_the_top_on_the_structures_mesh": 0.0, "parting_Mo1–Cl4_Å": 3.38, "bonded": "Mo to 3 B and 2 Mo; Cl to 2 Mo (×2); Cl to 1 Mo; Cl to 1 B"}, "after": {"eV_against_the_top_on_the_structures_mesh": -0.1, "parting_Mo1–Cl4_Å": 3.94, "bonded": "Mo to 3 B and 2 Mo; Cl to 2 Mo (×2); Cl to 1 Mo; Cl to 1 B and 1 Mo"}}, "at_the_top": {"bonds_to_the_slab_Å": {"Mo1–B(l)": [2.18, 2.25, 2.3], "Mo1–Mo(s)": [2.96, 3.33], "Cl2–Mo(s)": [2.5, 2.64], "Cl3–Mo(s)": [2.47], "Cl4–B(l)": [1.84], "Cl6–Mo(s)": [2.46, 2.82]}, "own_bonds_Å": {"Mo1–Cl2": 2.57, "Mo1–Cl3": 2.59, "Mo1–Cl5": 2.33, "Mo1–Cl6": 2.58}, "bader_charge_e": -1.33, "bader_charges_e": {"Mo1": 1.26, "Cl2": -0.5, "Cl3": -0.49, "Cl4": -0.62, "Cl5": -0.48, "Cl6": -0.51}, "work_function_eV": {"the_layer_alone": 5.0, "with_it": 5.72}, "wavenumbers_cm-1": "45i 76 94 104 118 127 145 159 169 186 195 205 233 241 249 264 334 355", "structure_Å": "Mo1 0.00 0.00 1.56; Cl2 2.50 0.56 1.72; Cl3 -2.45 -0.26 2.37; Cl4 -0.58 -3.21 2.43; Cl5 0.28 0.02 3.88; Cl6 0.03 2.57 1.73; Mo(s) 0.84 0.16 -1.28; Mo(s) 1.86 2.34 0.09; B(l) -1.34 0.45 -0.10; B(l) -0.91 -1.22 -0.16; B(l) 0.83 -1.53 0.14; Mo(s) 3.91 0.48 -0.50; Mo(s) -3.49 -0.51 0.14; B(l) -0.37 -2.75 0.66; Mo(s) -0.13 4.35 -0.45"}}, "notes": ["On the clean face, the saddle's mode hardly changes the reacting Mo–Cl distance, so it's mainly another motion, such as a turn, a slide or an approach to the slab."], "doubts": ["Some of these results are doubtful; see the notes after them."], "notes_on_the_results": {"doubts": ["On PET-MAD 23 of 112 starts of MoCl5* broke up, so it may split as it lands. Its state is only the lowest that stayed whole.", "In rev-vdW-DF2 2 of 6 starts of MoCl5* on the clean face didn't stay as they were. The lowest of those became MoCl* + 4 Cl*, 2.03 eV below the given state, which may be short-lived.", "On PET-MAD 99 of 112 starts of MoCl5* on the clean face broke up, so it may split as it lands. Its state is only the lowest that stayed whole.", "MoCl4* has a pose 0.40 eV lower in rev-vdW-DF2 that counts as broken, though its Mo–Cl distance is only 3.18 Å, so its energy depends on where a bond is taken to end.", "In rev-vdW-DF2 4 of 6 starts of MoCl4* didn't stay as they were. The lowest of those became MoCl3* + Cl*, 0.40 eV below the given state, which may be short-lived.", "On PET-MAD 13 of 112 starts of MoCl4* broke up, so it may split as it lands. Its state is only the lowest that stayed whole.", "In rev-vdW-DF2 1 of 5 starts of MoCl4* on the clean face didn't stay as they were. The lowest of those became MoCl2* + 2 Cl*, 1.58 eV below the given state, which may be short-lived.", "On PET-MAD 82 of 112 starts of MoCl4* on the clean face broke up, so it may split as it lands. Its state is only the lowest that stayed whole."]}, "run_times": ["a search for a fragment's layers with the learned potential PET-MAD (92 atoms): 2,033 s on 16 vCPUs (AMD EPYC).", "anneals by molecular dynamics, and relaxations with a learned potential, and not DFT (84 atoms): 122 s on one shared H100.", "relaxations with a learned potential, and not DFT (84 atoms): 2 s on one shared H100.", "rev-vdW-DF2 relaxation of a slab in our DFT code, 5 runs (84 atoms): 70 to 237 s each on 16 vCPUs (AMD EPYC, Intel Xeon).", "rev-vdW-DF2 single point on a slab in our DFT code, with a search for lower electronic states, 4 runs (84 to 90 atoms): 40 to 525 s each on 16 vCPUs (AMD EPYC, Intel Xeon).", "a search for a fragment's poses with the learned potential PET-MAD (90 atoms): 1,508 s on 16 vCPUs (Intel Xeon).", "a search for a step's saddles with the learned potential PET-MAD (90 atoms): 635 s on 16 vCPUs (AMD EPYC).", "rev-vdW-DF2 search for a saddle and its ends in our DFT code, with the learned potential PET-MAD choosing the steps (90 atoms): 1,091 s on 16 vCPUs (Intel Xeon).", "r²SCAN+rVV10 single point on a slab in our DFT code, with a search for lower electronic states, 2 runs (84 to 90 atoms): 192 to 227 s each on 16 vCPUs (AMD EPYC, Intel Xeon).", "optB88-vdW single point on a slab in our DFT code, with a search for lower electronic states, 2 runs (84 to 90 atoms): 73 to 105 s each on 16 vCPUs (AMD EPYC, Intel Xeon).", "RPBE single point on a slab in our DFT code, with a search for lower electronic states, 2 runs (84 to 90 atoms): 52 to 61 s each on 16 vCPUs (AMD EPYC, Intel Xeon).", "rev-vdW-DF2 force constants of an adsorbate by finite differences in our DFT code (90 atoms): 1,408 s on 16 vCPUs (Intel Xeon)."]}